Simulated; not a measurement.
{"formula": "Rb2TlAg2Br7", "space_group": "I4/mmm", "property": "relaxed structure and formation energy", "method": {"name": "r²SCAN+rVV10", "program": "our DFT code"}, "notes": ["A learned potential took the relaxation's first steps, and DFT finished it. No distortion of lower symmetry was looked for, except any that an order of spins or orbitals brings, so the crystal may be unstable against one.", "The values with spin–orbit coupling rest on a further run, with no atom moved. All the others leave it out. In our tests on six compounds, our DFT code and VASP differed by 0.01 eV per atom on average in the coupling's effect on the formation energy.", "The hull is built from a list of measured and predicted phases of these elements, in the same method. Most of those were relaxed by a learned potential and then loosely by DFT, which in a few left the potential's cell as it was.", "In our tests the cohesive energies of 22 transition metals missed by 0.4 eV per atom on average, and a compound carries its elements' errors in proportion.", "Without spin–orbit coupling, which lowers free atoms of Tl, Pb, Bi and Po, the cohesive energy is too high.", "The states at the Fermi level are averaged over about 0.1 eV.", "A label such as Br1 counts that element's sites, in the structure's order.", "The formation energy is relative to bcc Rb, hcp Tl, fcc Ag and solid Br₂.", "Our list of phases has no other structure of this formula, so none was compared."], "caution": "Some of these results are doubtful; see the notes after them.", "values": {"formation_energy_eV_per_atom": -1.011, "energy_above_hull_meV_per_atom": 34, "cohesive_energy_eV_per_atom": 2.74, "band_gap_eV": 0.0, "states_at_fermi_level_per_eV_per_atom": 0.18, "unenhanced_sommerfeld_coefficient_mJ_per_K2_per_mol_of_atoms": 0.42, "density_g_per_cm3": 5.01, "volume_Å3_per_atom": 31.79, "magnetic_order": "none", "formation_energy_with_spin_orbit_eV_per_atom": -0.994, "band_gap_with_spin_orbit_eV": 0.0, "states_at_fermi_level_with_spin_orbit_per_eV_per_atom": 0.18, "dimensions_of_bonding": 3, "is_polar": false, "nearest_neighbours_Å": {"Ag–Br": 2.65, "Rb–Br": 3.38, "Tl–Br": 3.62}, "neighbours": {"Rb": "9 Br (1 at 3.38, 4 at 3.55 and 4 at 3.79 Å)", "Tl": "12 Br (8 at 3.62 and 4 at 3.75 Å) [TlBr₁₂ cuboctahedron]", "Ag": "6 Br (1 at 2.65, 4 at 2.66 and 1 at 2.68 Å) [AgBr₆ octahedron, angles 86 to 94°]", "Br1": "2 Ag at 2.65 Å (180° apart) and 4 Tl at 3.75 Å", "Br2": "1 Ag at 2.68 Å and 5 Rb (1 at 3.38 and 4 at 3.79 Å)", "Br3": "2 Ag at 2.66 Å (172° apart), 2 Rb at 3.55 Å and 2 Tl at 3.62 Å"}, "lowest_mixture_of_other_formulas": [{"formula": "Rb2TlAgBr6", "space_group": "P2_1/c", "share_of_atoms": 0.833, "formation_energy_eV_per_atom": -1.167, "structure_is_from": "OQMD"}, {"formula": "AgBr", "space_group": "Fm-3m", "share_of_atoms": 0.167, "formation_energy_eV_per_atom": -0.436, "structure_is_from": "the Materials Project"}], "energy_above_that_mixture_meV_per_atom": 34}, "structure": {"cell": {"a": 5.308, "c": 27.083}, "sites": [["Rb", "4e", 0, 0, 0.1783], ["Tl", "2a", 0, 0, 0], ["Ag", "4e", 0, 0, 0.4022], ["Br", "2b", 0, 0, 0.5], ["Br", "4e", 0, 0, 0.3033], ["Br", "8g", 0, 0.5, 0.0911]], "relaxed_in": "r²SCAN+rVV10", "before_relaxation": {"source": "a calculated one from the Alexandria database", "space_group": "I4/mmm", "cell": {"a": 5.442, "c": 27.593}, "sites": [["Rb", "4e", 0, 0, 0.1783], ["Tl", "2a", 0, 0, 0], ["Ag", "4e", 0, 0, 0.4024], ["Br", "2b", 0, 0, 0.5], ["Br", "4e", 0, 0, 0.3044], ["Br", "8g", 0, 0.5, 0.0911]]}}, "notes_on_the_results": {"notes": ["Through its 12 Br, Tl shares faces with 4 Tl and 8 Ag, and corners with 4 Tl. Through its 6 Br, Ag shares faces with 4 Tl, and corners with 5 Ag (Ag–Br–Ag 172 to 180°). That count leaves out Rb.", "No lower state came from starting with parallel or opposed spins.", "In our runs, under 1% of the halogen-rich crystals that began from a measured structure were metals without moments. So the real crystal may distort, split its valences or take moments, and have a gap, though HSE06 seldom opened one in such a metal's own structure."], "on_the_method": {"known_error": "On compounds with a large volume per atom in our tests, it missed measured formation enthalpies by 0.06 eV per atom and volumes by 1.7% on average. Its competing phases and elements may have used any of our builds. Put on one zero, their energies agreed within 0.13 meV per atom in nine of ten, but about one magnetic run in fifty ended in another state."}}, "run_times": {"relaxation_and_ground_state": ["The learned potential PET-MAD, first guess at the structure, which DFT may not use (12 atoms): 7 s on 4 vCPUs (AMD EPYC).", "Our DFT code, r²SCAN+rVV10 single point, 7 runs (12 atoms): from 10 s (64 k-points, light settings) to 23 s (64 k-points, spin-polarised, light settings) on 4 vCPUs (Intel Xeon), summing to 2.1 min.", "Our DFT code, r²SCAN+rVV10 single point, 8 runs (24 atoms, 32 k-points, spin-polarised, light settings): 10 to 17 s each on 16 vCPUs (Intel Xeon), summing to 1.8 min.", "Our DFT code, r²SCAN+rVV10 relaxation, 2 runs (12 atoms): 11 s (256 k-points, 4 steps) and 14 s (100 k-points, 5 steps) on 16 vCPUs (Intel Xeon).", "Our DFT code, r²SCAN+rVV10 single point with band energies (12 atoms, 128 k-points, bands at 91 k-points): 12 s on 16 vCPUs (Intel Xeon).", "Our DFT code, r²SCAN+rVV10 single point with density of states (12 atoms, 64 k-points, 512-point k-mesh for the density of states): 10 s on 16 vCPUs (Intel Xeon).", "Our DFT code, r²SCAN+rVV10+SOC single point with density of states (12 atoms, 64 k-points, 512-point k-mesh for the density of states): 29 s on 16 vCPUs (Intel Xeon).", "Together these used 58 vCPU-minutes."]}}